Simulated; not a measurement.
{"formula": "Y4Hf3O12", "space_group": "P-1", "property": "point defect", "of": {"defect": "interstitial Hf"}, "method": {"name": "DD-RSH-CAM supercell at one k-point, with the atoms held where r²SCAN left them after a search in PBEsol, and corrected for its size", "program": "VASP 6.6.1, with our DFT code for the band gap and the permittivities, and pydefect 0.10.1 for the correction"}, "notes": ["Charges from +4 to −2 were calculated, in a supercell of 114 atoms whose images lie 9.7 Å apart. There, at one mean-value k-point, away from Γ, VASP relaxed 19 defect structures with PBEsol, and then, with r²SCAN, the best at each charge that the defect held. A relaxation stops, often at its first step in the second functional, once it is predicted to gain under 4 meV more in the first or 8 meV in the second, and that gain is counted. One that runs out of steps may have up to 50 meV left. The size correction (after Kumagai and Oba) uses a static permittivity of 17 to 21 by axis.", "Where Hf has a partly filled d or f shell, its levels are less sure, since its structures and spins come from semilocal functionals, and a hybrid too can misplace such a shell.", "Each charge's spin was chosen at a k-point that splits degenerate levels, and in PBEsol unless another came close there, so a higher one may be the true one. Only its likeliest places were calculated, so a lower one may have been missed. Only the nearest neighbours are listed, so longer bonds may be left out.", "The remaining notes are on the crystal's structure and ground state.", "The gap in r²SCAN is typically 20 to 30% too narrow, by our tests."], "caution": "Some of these results are doubtful; see the notes after them.", "values": {"host_band_gap_eV": 7.37, "stable_charges": null, "transition_levels": [{"charges": "+4/+2", "above_valence_band_eV": 5.35, "below_conduction_band_eV": 2.02}, {"charges": "+2/+1", "above_valence_band_eV": 5.82, "below_conduction_band_eV": 1.55}, {"charges": "+1/-1", "above_valence_band_eV": null, "below_conduction_band_eV": null}]}, "structure": {"cell": {"a": 6.336, "b": 6.432, "c": 12.714, "alpha": 99.26, "beta": 99.21, "gamma": 99.31}, "sites": [["Y", "2i", 0.1139, 0.1332, 0.4016], ["Y", "2i", 0.1909, 0.3888, 0.6822], ["Y", "2i", 0.2045, 0.3902, 0.1815], ["Y", "2i", 0.358, 0.6951, 0.9483], ["Hf", "2i", 0.1073, 0.1426, 0.9055], ["Hf", "2i", 0.3525, 0.6708, 0.4476], ["Hf", "2i", 0.4911, 0.9929, 0.7467], ["O", "2i", 0.0647, 0.8337, 0.9622], ["O", "2i", 0.0698, 0.4129, 0.8426], ["O", "2i", 0.0916, 0.8182, 0.4615], ["O", "2i", 0.0952, 0.4338, 0.343], ["O", "2i", 0.1796, 0.0545, 0.7165], ["O", "2i", 0.1851, 0.0328, 0.2039], ["O", "2i", 0.3132, 0.402, 0.028], ["O", "2i", 0.3287, 0.423, 0.534], ["O", "2i", 0.4223, 0.076, 0.9046], ["O", "2i", 0.4263, 0.7005, 0.2944], ["O", "2i", 0.4273, 0.6835, 0.7783], ["O", "2i", 0.476, 0.1161, 0.4106]], "relaxed_in": "r²SCAN", "starting_structure": "a guess, made by putting other elements into another crystal's structure, and relaxing or resizing it with learned potentials"}, "ground_state": {"method": "r²SCAN", "program": "our DFT code", "energy_above_hull_meV_per_atom": 10, "magnetic_order": "none"}, "notes_on_the_results": {"notes": ["VASP then ran DD-RSH-CAM on seven of the defect's structures and on the perfect cell, with the atoms held. Those are the states that were stable in r²SCAN or might become so, with any other spin that lay lowest in PBEsol but that neither of the two could hold, and the hybrid hasn't tested any other charge. The valence-band top is the perfect cell's highest level, moved by r²SCAN's step from its k-point to the true top, and the gap of 7.4 eV is DD-RSH-CAM's by our DFT code. These values leave out spin–orbit coupling, which hardly changes the ground state's gap. DD-RSH-CAM's share of exact exchange falls from 100% at short range to 24% at long range, which is the inverse of the crystal's electronic permittivity, and is half way between at 0.3 Å. Where a band edge is made of d levels whose shell isn't full, DD-RSH-CAM's gap can be far too wide: by 1 to 3 eV in the monoxides from MnO to NiO (Liu et al., 2020, J. Phys.: Condens. Matter 32, 015502). In our tests it is 0.7 eV too wide in TiO₂, whose shell is empty, and in LiCoO₂, whose cobalt has no moment, it is 6.5 eV where HSE06 gives 4.2.", "At a charge of 0 it was run only without spin, between two states that have spin. So a lower state there may have been missed, and the level that skips it isn't settled.", "As the Fermi level rises through the gap, the defect's charge seems to go from +4 to +2, then +1, then −1. (+4/+2) lies 5.35 eV above the valence-band top and 2.02 eV below the conduction-band bottom. It takes more than one electron at once, but there the charge +3 lies 0.05 eV higher, so near that a negative U isn't shown. (+2/+1) lies 5.82 eV above the valence-band top and 1.55 eV below the conduction-band bottom. (+1/−1) isn't settled, and came out 6.10 eV above the valence-band top and 1.27 eV below the conduction-band bottom. It takes more than one electron at once, but there the charge 0 lies 0.09 eV higher, so near that a negative U isn't shown.", "Counting from the valence-band top, the study from r²SCAN's energies, in HSE06's gap of 6.1 eV, has (+4/+2) at 4.33 eV; (+2/+1) at 4.81 eV; (+1/0) at 5.11 eV; (0/−1) at 5.22 eV. That puts (+4/+2) 1.79 eV, (+2/+1) 1.31 eV, (+1/0) 1.01 eV and (0/−1) 0.90 eV below HSE06's conduction-band bottom.", "At a charge of +4, it has 6 O at 2.04 Å. At a charge of +2, it has 6 O at 2.04 to 2.20 Å. At a charge of +1, with one unpaired electron and 55% of the atoms' spin on one Hf, it has 6 O at 2.11 to 2.25 Å. At a charge of −1, with three unpaired electrons and 39% of the atoms' spin on one Hf, it has 6 O at 2.19 to 2.28 Å.", "In r²SCAN another spin lay about as low at a charge of −1. The hybrid may not have been run with that spin, so such a charge may be more stable than it seems here.", "The remaining notes are on the crystal's structure and ground state.", "The crystal lies 10 meV per atom above another structure of this formula, one from our own calculations in space group P-1 too but with its atoms arranged differently."], "on_the_method": {"known_error": "This sort of defect wasn't checked systematically, but donors' levels deeper than 0.1 eV were 0.4 eV from measured ones on average, and anion vacancies' 0.2 eV."}}, "run_times": {"this_property": ["Our DFT code, r²SCAN DFPT permittivity and Born charges with their ground state (38 atoms, 24 k-points, further k-points of its own for the field's response): 34 s on 16 vCPUs (AMD EPYC).", "Our DFT code, RPA@r²SCAN dielectric matrix at one q-point with its ground state (38 atoms, 2 k-points, 2,066 empty bands, 150 eV screening cutoff): 2.9 min on 16 vCPUs (Intel Xeon).", "Our DFT code, DD-RSH-CAM single point (38 atoms, 12 k-points): 3.6 min on 16 vCPUs (AMD EPYC).", "Our DFT code, DD-RSH-CAM's screened stand-in single point with band energies (38 atoms, 12 k-points, bands at 6 k-points): 5.8 min on 16 vCPUs (AMD EPYC).", "Our DFT code, r²SCAN single point (38 atoms, 24 k-points): 10 s on 16 vCPUs (AMD EPYC).", "Our DFT code, HSE06 single point with band energies (38 atoms, 12 k-points, bands at 6 k-points): 7.8 min on 16 vCPUs (AMD EPYC).", "Our DFT code, r²SCAN single point with band energies (38 atoms, 50 k-points, bands at 4 k-points): 20 s on 16 vCPUs (Intel Xeon).", "Our DFT code, r²SCAN DFPT Γ-point phonons, permittivity and Born charges with their ground state (38 atoms, 24 k-points, further k-points of its own for the field's response): 3.6 min on 16 vCPUs (AMD EPYC).", "pydefect, finite-size charge corrections, 29 runs: 2 to 3 s each on 4 vCPUs (AMD EPYC), summing to 72 s.", "Its runs, timed or not, include those on the perfect crystal, and the semilocal search for the defect's structures."]}}